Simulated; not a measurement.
{"formula": "AgInP2Se6", "space_group": "P-31c", "property": "point defect", "of": {"defect": "O on Se's site"}, "method": {"name": "r²SCAN+rVV10 supercell at one k-point, searched from several starting structures in PBEsol, corrected for its size, and set against HSE06's band edges", "program": "VASP 6.6.1, with our DFT code for the band edges and the permittivity, and pydefect 0.10.1 for the correction", "known_error": "This sort of defect wasn't checked systematically, but donors' levels deeper than 0.1 eV were 0.4 eV from measured ones on average, and anion vacancies' 0.6 eV, and localised holes were up to 0.8 eV too deep; formation energies were 0.5 eV off for Schottky and Frenkel pairs, nearly all in halides, and a like calculation of neutral oxygen vacancies was 0.8 eV off."}, "notes": ["Charges from +2 to −2 were calculated, in a supercell of 60 atoms whose images lie 11.2 Å apart. There, at one mean-value k-point, away from Γ, VASP relaxed 15 defect structures with PBEsol, and then, with r²SCAN+rVV10, the best at each charge that the defect held. A relaxation stops, often at its first step in the second functional, once it is predicted to gain under 4 meV more in the first or 8 meV in the second, and that gain is counted. One that runs out of steps may have up to 50 meV left. The size correction (after Kumagai and Oba) uses a static permittivity of 6.7 to 16.1 by axis.", "O₂ is taken as no richer than at 1000 K and 1 bar, and all else is at 0 K.", "The remaining notes are on the crystal's structure and ground state.", "r²SCAN+rVV10 puts Cu's and Ag's filled d levels too high, so such a compound's gap is typically 0.6 to 1.1 eV too narrow, and can close."], "caution": "Some of these results are doubtful; see the notes after them.", "structure": {"cell": {"a": 6.492, "c": 13.416}, "sites": [["Ag", "2c", "1/3", "2/3", 0.25], ["In", "2a", 0, 0, 0.25], ["P", "4f", "1/3", "2/3", 0.6656], ["Se", "12i", 0.0159, 0.3373, 0.6183]], "relaxed_in": "r²SCAN+rVV10", "starting_structure": "a measured one from the Crystallography Open Database"}, "values": {"host_band_gap_eV": 1.45, "stable_charges": [1, 0], "transition_levels": [{"charges": "+1/0", "above_valence_band_eV": 0.08, "below_conduction_band_eV": 1.37}], "formation_energy_with_fermi_level_at_valence_band_top_eV": {"+1": 0.66, "0": 0.73, "-1": 2.52, "-2": 4.29}, "formation_energy_with_fermi_level_in_mid_gap_eV": 0.73, "growth_for_these_energies": {"favours_the_defect": "most", "chemical_potentials_from_elements_at_0_K_eV": {"O": -3.16, "Se": -0.27}, "in_equilibrium_with": ["solid Ag₂PSe₃ from the Materials Project", "solid Ag₃P₁₁ from the Materials Project", "solid AgInSe₂ from the Materials Project", "solid InP₃O₉ from the Materials Project"]}, "unpaired_electrons": {"+1": 1, "0": 0}}, "ground_state": {"method": "r²SCAN+rVV10", "program": "our DFT code", "energy_above_hull_meV_per_atom": 0, "magnetic_order": "none"}, "notes_on_the_results": {"notes": ["Aligned by the mean electrostatic potential, HSE06's valence-band top lies 0.35 eV below r²SCAN+rVV10's, and its conduction-band bottom 0.18 eV above r²SCAN+rVV10's, whose gap is 0.91 eV with the supercell's settings. Unless it is said below, a deep level stays put while those edges move, so its depth changes by that edge's shift.", "At the level (+1/0) the hole is localised on and around one Ag (one with 6 Se neighbours). Its energy is taken from the orbital that it empties, in the distorted cell with that orbital filled, since r²SCAN would spread it out, and moves with the valence-band top from r²SCAN to HSE06. In our tests holes that spread this far over their neighbours came out 0.2 to 0.3 eV too deep in a cell of the usual size. No negative state was found to be stable in the gap (though the crossing (0/−1) lies only 0.34 eV inside the conduction band).", "At a charge of 0, it has 1 P at 1.54 Å, where Se had 1 P at 2.19 Å, and lies 0.7 Å off the site. At a charge of +1 the defect has the localised hole. 33% of its orbital is on one Ag, with 47% in all on four Se nearby. The Ag's 6 bonds to Se, of 2.80 to 2.93 Å, change by between −0.20 and +0.11 Å.", "At a charge of −2 it or the atoms near it can rearrange, but the best such structure that was found misses being stable by 0.67 eV where it comes nearest: it has 1 P at 1.51 Å, where Se had 1 P at 2.19 Å, and lies 0.8 Å off the site, and one In atom has moved 0.9 Å towards the defect's site.", "These further numbers aren't settled. The distortion that traps the hole costs 0.27 eV, so that its light would peak at 1.10 eV.", "At a charge of +1 the hole is no deeper than so loose a carrier can come out too deep, so it may not be localised at all. The level (+1/0) lies so near the valence-band top that the charge +1 may not be stable. An electron that might trap itself beside it wasn't sought. Only the nearest neighbours are listed, so longer bonds may be left out."]}, "run_times": {"this_property": ["Our DFT code, r²SCAN single point, 2 runs (20 atoms): 15 s (32 k-points) and 25 s (108 k-points) on 4 vCPUs (AMD EPYC).", "Our DFT code, r²SCAN single point with band energies, 5 runs (20 atoms, 75 k-points): from 8 s (bands at 15 k-points) to 16 s (bands at 55 k-points) on 16 vCPUs (AMD EPYC), summing to 51 s.", "Our DFT code, HSE06 single point with band energies (20 atoms, 48 k-points, bands at 2 k-points): 2.8 min on 32 vCPUs (AMD EPYC).", "Our DFT code, HSE06 single point (20 atoms, 48 k-points): 3.5 min on 16 vCPUs (AMD EPYC).", "Our DFT code, r²SCAN single point with band energies (20 atoms, 48 k-points, bands at 4 k-points): 24 s on 4 vCPUs (AMD EPYC).", "Our DFT code, r²SCAN DFPT Γ-point phonons, permittivity and Born charges with their ground state (20 atoms, 75 k-points, further k-points of its own for the field's response): 3.4 min on 16 vCPUs (AMD EPYC).", "pydefect, finite-size charge corrections, 24 runs: 2 to 8 s each on 4 vCPUs (AMD EPYC), summing to 95 s.", "Its runs, timed or not, include those on the perfect crystal, and any on an element, but not those behind its hull of competing phases."]}}